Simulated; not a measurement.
{"formula": "Gd1.25Y0.75Ti2O7", "space_group": "Fd-3m", "property": "random alloy", "of": {"alloy": "(Gd1-xYx)2Ti2O7", "x": 0.375}, "method": {"name": "r²SCAN on a special quasirandom cell of 88 atoms, at 0 K and without the entropy of mixing; the gap is HSE06's without spin–orbit coupling, from that cell's highest filled level to its lowest empty one", "program": "The DFT code, and icet 4.0 for the arrangement"}, "notes": ["The gap is that of one small arrangement, whose outermost levels may lie on a few atoms, so it can differ in a larger cell.", "In our tests two codes' mixing energies differed by up to 1.3 meV per atom, which here would be 0.03 eV in the interaction parameter.", "r²SCAN can choose the wrong magnetic order for an end member, or give one to a crystal that really has none.", "The distances are means over each shared site's 8 nearest atoms."], "caution": "Some of these results are doubtful; see the notes after them.", "structure": {"origin_choice": 2, "cell": {"a": 10.147}, "sites": [[{"Gd": 0.625, "Y": 0.375}, "16c", 0, 0, 0], ["Ti", "16d", 0.5, 0.5, 0.5], ["O", "8a", 0.125, 0.125, 0.125], ["O", "48f", 0.4217, 0.125, 0.125]], "relaxed_in": "r²SCAN", "starting_structure": "one between the relaxed Gd2Ti2O7 and Y2Ti2O7, both begun in the structure of Gd2Ti2O7, which is a calculated one from the Materials Project"}, "values": {"band_gap_eV": 4.45, "mixing_energy_meV_per_atom": 0.1, "interaction_parameter_eV_per_shared_site": 0.002, "formation_energy_eV_per_atom": -3.611, "net_spin_moment_μB_per_atom": 0.0, "mean_sizes_of_spin_moments_in_atomic_spheres_μB": {"Gd": 6.82}, "density_g_per_cm3": 5.99, "volume_Å3_per_atom": 11.87, "volume_above_vegards_law_percent": 0.0, "mean_nearest_neighbour_distances_Å": {"Gd–O": 2.43, "Y–O": 2.41}}, "ground_state": {"method": "r²SCAN", "program": "dft", "energy_above_hull_meV_per_atom": 3}, "notes_on_the_results": {"notes": ["By a learned potential, Gd2Ti2O7 would distort in this structure and gain 2 meV per atom. Its energy and volume leave that out, while the alloy's cell was free to distort, so the mixing energy may be too low, and the departure from Vegard's law may be the distortion's.", "The cell's spins were started in the antiferromagnetic order that was found for Gd2Ti2O7. No other start was tried, so a lower state may exist, and a real alloy's spins may be disordered. The mixing energy is taken from each end member's own lowest state, which for Y2Ti2O7 has no moments.", "The search for the arrangement kept half of the Y atoms on the sites of each direction of spin, as a random alloy has them on average.", "The structure is the supercell's average, in Gd2Ti2O7's symmetry, and the atoms lie up to 0.05 Å from its sites. A learned potential took the relaxation's first steps, and DFT finished it.", "The formation energy is relative to ferromagnetic hcp Gd, hcp Y (ferromagnetic in r²SCAN, unlike the real metal; the moments lower that metal by about 40 meV per Y atom), ω-Ti (lower in r²SCAN than its usual form) and O₂ molecules.", "The Y₂Ti₂O₇ on the hull lies 9 meV per atom below a measured form, which is in space group Fd-3m (COD 4030878)."], "on_the_method": {"known_error": "In our tests on 35 oxides of early transition metals to which it gave over 4 eV, HSE06's gap was always wider than the measured one, mostly an edge of absorption, by 1.0 eV on average."}}, "run_times": {"this_property": ["r²SCAN single point, 4 runs (22 atoms, 4×4×4 k-mesh, spin-polarised): from 10 s to 14 s (both of those: light settings) on 4 vCPUs (AMD EPYC), summing to 47 s.", "r²SCAN single point, 6 runs (spin-polarised): from 10 s (22 atoms, 6×6×6 k-mesh) to 14 min (88 atoms, 45 k-points) on 16 vCPUs, summing to 15 min.", "r²SCAN relaxation, 2 runs (spin-polarised): 10 s (22 atoms, 4×4×4 k-mesh, 5 steps) and 8.9 min (88 atoms, 12 k-points, 7 steps) on 16 vCPUs.", "r²SCAN single point with band energies, 4 runs (spin-polarised): from 20 s (22 atoms, 6×6×6 k-mesh, bands at 8 k-points) to 79 min (88 atoms, 45 k-points, bands at 36 k-points) on 16 vCPUs, summing to 93 min.", "The learned potential PET-MAD, first guess at the structure, which DFT may not use (22 atoms): 15 s on 4 vCPUs (Intel Xeon).", "r²SCAN single point, 2 runs (22 atoms): 10 s (4×4×4 k-mesh, spin-polarised) and 12 s (6×6×6 k-mesh) on 4 vCPUs (AMD EPYC).", "r²SCAN relaxation (22 atoms, 4×4×4 k-mesh, 5 steps): 13 s on 4 vCPUs (AMD EPYC).", "r²SCAN single point with band energies, 2 runs (22 atoms, 4×4×4 k-mesh): 8 s (bands at 5 k-points) and 10 s (bands at 20 k-points) on 4 vCPUs (AMD EPYC).", "The learned potential PET-OMat, relaxations of the shaken end members, with the choice of their supercell (88 atoms): 84 s on 4 vCPUs (Intel Xeon).", "icet and the learned potential PET-OMat, search for a special quasirandom structure, and its relaxation to start DFT from, 2 runs (88 atoms): 83 s to 1.8 min each on 4 vCPUs (AMD EPYC).", "HSE06 single point with band energies (88 atoms, 8 k-points, bands at 1 k-point, spin-polarised): 17 min on 32 vCPUs (Intel Xeon).", "Together these used 41 vCPU-hours.", "Its runs, timed or not, include those on its pure end members."]}}